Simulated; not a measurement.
{"formula": "In4Te3", "space_group": "Pnnm", "property": "spin–orbit splittings at the band edges", "method": {"name": "r²SCAN with spin–orbit coupling", "program": "dft", "known_error": "In our tests on 11 semiconductors with no atom heavier than tellurium, r²SCAN's split-off energies were typically 5% under the measured ones (in Carrier and Wei, arXiv:cond-mat/0403409), while its gaps are usually too narrow, and its spin splittings have had only one test against measurement (Sakano et al., arXiv:1205.3005)."}, "notes": ["The bands, and so the gap, were made self-consistent with spin–orbit coupling, with no atom moved.", "The crystal has an inversion, which with time reversal keeps every level twofold, so no band's spins are split.", "Coordinates of k are in the reciprocal axes of the conventional cell."], "caution": "The crystal's structure or ground state is in some doubt; see the notes after the results.", "values": {"r²SCAN_gap_without_the_coupling_eV": 0.34, "r²SCAN_gap_with_the_coupling_eV": 0.31, "valence_top_at": "Γ", "conduction_bottom_at": "near k = (0, 0.06, 0)", "valence_spin_splitting_meV": 0, "valence_spin_splitting_coefficient_α_eV_Å": 0, "conduction_spin_splitting_meV": 0, "conduction_spin_splitting_coefficient_α_eV_Å": 0}, "measured": ["Measured: band gap 0.48 eV (In4Se3 type, orthorhombic, direct)."], "structure": {"cell": {"a": 12.838, "b": 15.713, "c": 4.454}, "sites": [["In", "4g", 0.0257, 0.1852, 0], ["In", "4g", 0.1063, 0.4292, 0], ["In", "4g", 0.1456, 0.0375, 0], ["In", "4g", 0.1554, 0.7145, 0], ["Te", "4g", 0.3525, 0.4241, 0], ["Te", "4g", 0.3598, 0.0961, 0], ["Te", "4g", 0.3628, 0.7758, 0]], "relaxed_in": "r²SCAN+rVV10", "starting_structure": "a measured one from the Crystallography Open Database"}, "ground_state": {"method": "r²SCAN+rVV10", "program": "dft", "energy_above_hull_meV_per_atom": 0, "magnetic_order": "none"}, "notes_on_the_results": {"notes": ["Without the coupling, neither edge is a threefold level that lies clear of the other bands, so no split-off energy is given.", "The remaining notes are on the crystal's structure and ground state.", "The ground state's band edges weren't searched for again with spin–orbit coupling, so its gap with that may be too wide.", "In r²SCAN+rVV10, a gap as narrow as this crystal's is often half the real one, or less."]}, "run_times": {"this_property": ["r²SCAN single point, 2 runs (28 atoms): 38 s (12 k-points) and 64 s (60 k-points) on 4 vCPUs (Intel Xeon 6975P-C).", "r²SCAN single point with band energies (28 atoms, 24 k-points, bands at 66 k-points): 4 s on one H100 GPU.", "r²SCAN single point with band energies (28 atoms, 24 k-points, bands at 4 k-points): 34 s on 4 vCPUs (Intel Xeon 6975P-C).", "r²SCAN+SOC single point with band energies (28 atoms, 20 k-points, with a search for the band edges over many further k-points): 39 s on 16 vCPUs (AMD EPYC).", "Together these used 19 vCPU-minutes and 4 s of an H100."]}}